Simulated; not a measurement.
{"material": "amorphous SiO₂/largely crystalline HfO₂ with an oxide layer of 75% La and 25% Lu", "family": "dipole layers between amorphous silica and largely crystalline hafnia", "design": {"dopant": "Lu", "codopant": "La", "share": 75}, "added_cations_1e14_per_cm2": {"La": 5.44, "Lu": 1.81}, "method": "Learned potentials made this structure. NEP89 quenched the two films, and PET-MAD relaxed them, and then, with every mass set to 25 u, melted the middle of the stack at 5000 K, held it at 3200 K for 4.5 ps, cooled it to 1400 K in 9 ps and then to 100 K, and relaxed it. r²SCAN at 500 eV (PAW, Γ point, dipole correction) then relaxed it for up to 12 steps, towards 0.12 eV/Å. Atoms tagged 0 stayed where the potentials put them, and those tagged 2 moved as one body. The undoped stacks' and crystalline oxides' values were calculated beforehand in the DFT code, with the same PAW files. A threshold shift is the vacuum step of a blank, which is the same stack with a layer of HfO₂, less this stack's.", "check_against_measurements": "This method missed its check: for six elements, differences between mean shifts were 0.32 V off, where 0.25 was allowed and predicting no change gives 0.44. That supports a large change's direction, and not its size. The other quantities are unchecked. No measured shift was compared for Lu.", "limits": "There is no silicon channel, gate metal or fixed charge, and the layer was put at the interface by hand. The potentials have no explicit long-range electrostatics. PET-MAD's energies favour large dipoles more than r²SCAN's do, so it probably exaggerates differences between layers. The slab's free faces can set its gap. The melt's height is fixed by an assumed volume for each oxide, which the added thickness mostly repeats.", "note": "This is one small glass. Its step scatters from glass to glass by 0.6 to 1.2 V, depending on the layer, so only the mean of many is a prediction. A state's shares are as the DFT code divides it among the atoms, and another division would give other shares.", "zero_of_the_shifts": "The blank only adds HfO₂ to HfO₂, which should shift nothing, yet its vacuum step lies 0.26 ± 0.05 V from that of the stack with no layer, for an unknown cause. So the zero of these shifts is unsure by about that much, and those from the blank were mostly more negative than the measured ones.", "threshold_shift_of_all_cells_V": {"mean": -0.518, "standard_error": 0.065, "cells": 128, "mean_from_the_stack_with_no_layer": -0.254}, "r2SCAN": {"vacuum_step_hafnia_less_silica_eV": -1.568, "slab_gap_eV": 4.098, "highest_filled_state_shares": {"Si": 0.0, "O": 0.9, "Hf": 0.02, "La": 0.02, "Lu": 0.05}, "lowest_empty_state_shares": {"Si": 0.0, "O": 0.42, "Hf": 0.57, "La": 0.01, "Lu": 0.0}, "threshold_shift_V": 0.06, "largest_force_left_eV_per_angstrom": 0.041, "dopants": {"La": {"effective_coordination_number": 5.58, "oxygen_bond_angstrom": 2.459, "share_of_its_oxygens_on_Si": 0.42, "share_of_its_oxygens_on_Hf": 0.58}, "Lu": {"effective_coordination_number": 5.55, "oxygen_bond_angstrom": 2.21, "share_of_its_oxygens_on_Si": 0.08, "share_of_its_oxygens_on_Hf": 0.75}}, "Si_O_Si_bridges": 41, "oxygens_on_one_Si": 14, "O_O_bonds": 0}, "structure_from_the_learned_potentials": {"cell_angstrom": [10.5, 10.5, 30.0], "elements": "Si O O O O O O Si O Si O O Si O Si Si O O O O O O O Si O Si Si Si O Si O O Si O Si O O O Si Si O O O O O O Si Si O O O O O O Si Si O O O O O Si Si O O O O Si O Si O Si O Hf Hf O Hf Hf Hf O O Hf Hf O O Hf Hf O Hf O O O O O O O Hf O Hf Hf O O O Hf O O O O O O Hf O O Hf O O O Hf O O O Hf O O O Hf O Hf O O O O O O O Hf Hf O Hf Hf O O O O O La Lu O O O La O O O O La O Lu La La O O La O", "tags": "00010101010100010110011010101001110000010110100111100011001011001011111012222121222122121121212221111221221122111111122222211221112121211221211111111111111111111111", "positions_angstrom": [[4.192, 7.309, 6.517], [10.113, 2.678, 7.193], [5.676, 0.878, 5.395], [5.518, 2.471, 12.734], [7.445, 2.252, 6.9], [4.491, 4.787, 12.285], [2.158, 2.069, 6.672], [5.765, 8.74, 11.893], [2.629, 6.923, 6.29], [0.707, 10.134, 17.572], [1.363, 6.406, 8.618], [2.441, 5.241, 10.802], [7.486, 5.762, 8.851], [6.693, 7.176, 8.738], [5.198, 10.013, 6.214], [8.185, 0.36, 10.057], [8.448, 8.192, 6.65], [7.774, 5.431, 10.43], [1.491, 7.603, 10.948], [10.499, 6.681, 6.25], [5.989, 3.708, 5.527], [3.976, 3.32, 10.072], [1.547, 7.293, 13.671], [3.377, 1.341, 7.467], [0.188, 9.231, 12.56], [1.363, 6.176, 6.99], [8.972, 9.021, 12.242], [5.959, 2.256, 6.277], [4.253, 9.429, 14.707], [1.162, 3.162, 7.353], [6.44, 9.789, 7.235], [7.838, 0.006, 16.119], [1.283, 6.174, 10.209], [9.193, 10.486, 11.295], [8.837, 1.728, 7.498], [5.156, 6.067, 6.158], [8.263, 9.516, 9.054], [6.666, 4.734, 7.897], [5.213, 7.354, 9.355], [8.319, 0.162, 14.582], [4.788, 8.552, 5.611], [5.086, 10.292, 12.405], [4.856, 5.893, 9.944], [4.737, 2.256, 7.377], [6.84, 0.959, 10.83], [1.644, 3.34, 8.909], [6.424, 5.077, 6.303], [3.665, 10.225, 13.47], [5.378, 7.575, 12.906], [2.945, 1.104, 13.784], [8.666, 9.233, 13.878], [8.926, 6.031, 8.168], [8.643, 1.626, 9.105], [3.774, 10.405, 6.883], [6.228, 1.113, 12.342], [9.033, 5.9, 11.417], [4.245, 7.67, 8.115], [7.83, 5.786, 5.803], [5.094, 8.521, 10.447], [1.404, 4.589, 6.667], [8.785, 5.155, 12.831], [1.48, 8.28, 12.408], [8.938, 6.659, 6.657], [8.978, 0.225, 6.885], [9.156, 7.482, 11.696], [2.813, 1.052, 8.964], [10.399, 5.477, 10.67], [2.596, 2.431, 9.884], [1.972, 2.13, 11.307], [3.998, 4.799, 10.767], [7.307, 9.029, 11.776], [8.029, 9.513, 7.443], [6.582, 7.449, 15.703], [9.558, 1.433, 24.178], [4.31, 9.266, 23.077], [0.811, 7.827, 24.602], [6.059, 1.431, 24.179], [2.639, 0.595, 20.403], [9.558, 6.682, 24.177], [4.21, 4.287, 20.735], [2.56, 8.15, 22.785], [7.808, 9.269, 23.08], [2.559, 6.679, 24.174], [4.718, 5.343, 14.976], [0.806, 5.386, 24.544], [0.809, 4.016, 23.076], [9.728, 2.897, 20.559], [7.804, 5.389, 24.551], [10.326, 5.602, 18.044], [10.422, 3.873, 16.611], [7.81, 2.581, 24.604], [6.271, 0.23, 19.293], [6.059, 2.902, 22.789], [2.47, 1.949, 18.865], [7.81, 7.83, 24.605], [4.308, 7.827, 24.603], [7.807, 4.019, 23.079], [2.18, 4.566, 18.402], [4.895, 7.516, 14.871], [5.964, 9.126, 20.238], [7.89, 9.215, 20.973], [2.559, 2.899, 22.784], [4.307, 2.578, 24.603], [1.55, 2.878, 17.338], [7.804, 0.14, 24.553], [9.547, 0.18, 22.594], [6.303, 7.759, 18.937], [9.933, 6.544, 16.031], [0.811, 2.578, 24.602], [2.554, 0.175, 22.592], [2.402, 5.192, 20.467], [4.04, 9.479, 20.851], [8.472, 1.316, 20.114], [3.542, 5.318, 16.639], [9.732, 3.722, 18.835], [8.051, 3.811, 15.204], [0.812, 9.325, 16.186], [0.809, 9.266, 23.076], [9.558, 8.154, 22.789], [6.054, 0.179, 22.593], [0.806, 0.137, 24.546], [4.309, 4.017, 23.076], [2.556, 5.425, 22.592], [0.54, 1.236, 20.533], [4.91, 5.079, 18.064], [6.059, 6.679, 24.178], [6.053, 5.428, 22.591], [1.728, 7.954, 19.528], [0.646, 6.306, 19.952], [2.003, 9.887, 18.61], [4.309, 0.136, 24.548], [8.534, 6.229, 18.427], [6.06, 8.152, 22.79], [3.281, 3.175, 16.399], [9.546, 5.429, 22.592], [6.474, 1.872, 20.497], [9.628, 10.198, 20.441], [9.558, 2.903, 22.789], [2.559, 1.43, 24.176], [1.301, 7.388, 15.697], [4.308, 5.385, 24.547], [9.928, 9.576, 18.503], [0.917, 3.898, 21.041], [7.783, 3.648, 21.004], [9.517, 1.247, 14.622], [8.547, 2.336, 16.844], [4.244, 3.144, 18.853], [2.716, 9.345, 12.489], [1.794, 5.328, 15.535], [7.218, 0.817, 13.566], [6.553, 5.48, 19.633], [0.89, 9.209, 20.948], [1.2, 7.189, 17.754], [3.27, 6.926, 19.993], [0.879, 3.316, 13.737], [3.096, 3.51, 13.737], [0.398, 1.197, 17.249], [10.066, 4.702, 14.666], [8.045, 8.204, 17.12], [0.581, 1.19, 12.834], [6.369, 2.964, 18.889], [4.398, 1.66, 20.535], [6.575, 4.49, 13.552], [3.369, 7.314, 16.225]]}, "structure_after_r2SCAN": {"cell_angstrom": [10.5, 10.5, 30.0], "elements": "Si O O O O O O Si O Si O O Si O Si Si O O O O O O O Si O Si Si Si O Si O O Si O Si O O O Si Si O O O O O O Si Si O O O O O O Si Si O O O O O Si Si O O O O Si O Si O Si O Hf Hf O Hf Hf Hf O O Hf Hf O O Hf Hf O Hf O O O O O O O Hf O Hf Hf O O O Hf O O O O O O Hf O O Hf O O O Hf O O O Hf O O O Hf O Hf O O O O O O O Hf Hf O Hf Hf O O O O O La Lu O O O La O O O O La O Lu La La O O La O", "tags": "00010101010100010110011010101001110000010110100111100011001011001011111012222121222122121121212221111221221122111111122222211221112121211221211111111111111111111111", "positions_angstrom": [[4.192, 7.309, 6.517], [10.113, 2.678, 7.193], [5.676, 0.878, 5.395], [5.572, 2.331, 12.826], [7.445, 2.252, 6.9], [4.591, 4.662, 12.194], [2.158, 2.069, 6.672], [5.776, 8.659, 11.863], [2.629, 6.923, 6.29], [0.792, 9.704, 17.427], [1.363, 6.406, 8.618], [2.489, 5.167, 10.793], [7.486, 5.762, 8.851], [6.693, 7.176, 8.738], [5.198, 10.013, 6.214], [8.209, 0.339, 10.061], [8.448, 8.192, 6.65], [7.788, 5.331, 10.394], [1.546, 7.528, 10.899], [10.499, 6.681, 6.25], [5.989, 3.708, 5.527], [4.037, 3.311, 9.945], [1.779, 7.174, 13.579], [3.377, 1.341, 7.467], [0.188, 9.032, 12.528], [1.363, 6.176, 6.99], [8.986, 8.87, 12.15], [5.959, 2.256, 6.277], [4.189, 9.193, 14.669], [1.162, 3.162, 7.353], [6.44, 9.789, 7.235], [7.962, -0.35, 16.073], [1.318, 6.091, 10.192], [9.232, 10.382, 11.271], [8.837, 1.728, 7.498], [5.156, 6.067, 6.158], [8.263, 9.516, 9.054], [6.666, 4.734, 7.897], [5.213, 7.354, 9.355], [8.389, -0.15, 14.527], [4.788, 8.552, 5.611], [5.113, 10.186, 12.433], [4.875, 5.887, 9.914], [4.737, 2.256, 7.377], [6.896, 0.921, 10.889], [1.644, 3.34, 8.909], [6.424, 5.077, 6.303], [3.684, 10.1, 13.472], [5.361, 7.459, 12.818], [3.005, 0.989, 13.815], [8.657, 8.932, 13.791], [8.926, 6.031, 8.168], [8.643, 1.626, 9.105], [3.774, 10.405, 6.883], [6.276, 0.98, 12.405], [9.065, 5.794, 11.344], [4.245, 7.67, 8.115], [7.83, 5.786, 5.803], [5.071, 8.531, 10.425], [1.404, 4.589, 6.667], [8.834, 5.088, 12.778], [1.548, 8.188, 12.358], [8.938, 6.659, 6.657], [8.978, 0.225, 6.885], [9.157, 7.386, 11.491], [2.813, 1.052, 8.964], [10.449, 5.352, 10.64], [2.641, 2.44, 9.86], [2.128, 2.148, 11.329], [4.056, 4.754, 10.701], [7.315, 8.934, 11.708], [8.029, 9.513, 7.443], [6.605, 7.16, 15.499], [9.662, 0.8, 23.944], [4.414, 8.633, 22.843], [0.916, 7.194, 24.368], [6.163, 0.798, 23.945], [2.732, 0.099, 20.182], [9.662, 6.049, 23.943], [4.335, 3.663, 20.474], [2.664, 7.517, 22.551], [7.912, 8.636, 22.846], [2.664, 6.046, 23.94], [4.744, 5.107, 14.866], [0.91, 4.754, 24.31], [0.913, 3.383, 22.842], [9.852, 2.322, 20.334], [7.908, 4.756, 24.317], [10.476, 5.178, 17.931], [10.557, 3.524, 16.443], [7.914, 1.948, 24.37], [6.419, -0.357, 19.043], [6.164, 2.269, 22.555], [2.546, 1.541, 18.719], [7.914, 7.198, 24.371], [4.412, 7.195, 24.369], [7.912, 3.386, 22.844], [2.21, 4.16, 18.196], [4.873, 7.278, 14.768], [6.042, 8.584, 20.011], [7.987, 8.628, 20.744], [2.663, 2.266, 22.55], [4.411, 1.945, 24.369], [1.612, 2.447, 17.172], [7.908, -0.493, 24.319], [9.651, -0.453, 22.359], [6.402, 7.214, 18.736], [10.036, 6.229, 15.933], [0.916, 1.945, 24.368], [2.659, -0.458, 22.358], [2.545, 4.613, 20.248], [4.07, 8.886, 20.555], [8.604, 0.747, 19.843], [3.598, 4.982, 16.547], [9.895, 3.226, 18.651], [8.127, 3.543, 15.097], [0.952, 8.974, 16.011], [0.914, 8.633, 22.842], [9.662, 7.521, 22.555], [6.158, -0.454, 22.359], [0.91, -0.496, 24.312], [4.413, 3.384, 22.842], [2.66, 4.792, 22.357], [0.643, 0.666, 20.359], [5.041, 4.55, 17.851], [6.163, 6.046, 23.944], [6.157, 4.795, 22.357], [1.996, 7.452, 19.392], [0.85, 5.847, 19.838], [2.098, 9.434, 18.45], [4.414, -0.496, 24.314], [8.657, 5.728, 18.306], [6.164, 7.519, 22.555], [3.358, 2.82, 16.282], [9.651, 4.796, 22.358], [6.605, 1.311, 20.198], [9.723, 9.618, 20.23], [9.663, 2.27, 22.555], [2.663, 0.797, 23.942], [1.412, 7.052, 15.579], [4.413, 4.753, 24.313], [10.016, 9.067, 18.286], [1.029, 3.33, 20.815], [7.887, 3.052, 20.767], [9.603, 0.912, 14.527], [8.615, 1.988, 16.724], [4.402, 2.579, 18.506], [2.685, 9.362, 12.415], [1.916, 5.024, 15.31], [7.239, 0.58, 13.617], [6.647, 4.957, 19.442], [0.98, 8.628, 20.739], [1.335, 6.769, 17.634], [3.498, 6.304, 19.775], [0.837, 3.074, 13.577], [3.085, 3.386, 13.559], [0.454, 0.772, 17.163], [10.076, 4.424, 14.554], [8.137, 7.751, 16.956], [0.668, 0.976, 12.728], [6.542, 2.393, 18.575], [4.558, 1.064, 20.235], [6.634, 4.351, 13.527], [3.453, 6.995, 16.211]]}, "run_times": ["melt and quench of 2 cells with the learned potential PET-MAD, 64 runs (164 atoms): 2,238 to 6,788 s each on 4 vCPUs (AMD EPYC, Intel Xeon).", "r²SCAN relaxation, 128 runs (164 atoms): 142 to 1,430 s each on 16 vCPUs (AMD EPYC, Intel Xeon).", "HSE06 single point, 4 runs (164 atoms): 454 to 847 s each on 16 vCPUs (AMD EPYC, Intel Xeon)."]}